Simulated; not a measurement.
{"formula": "BeI2", "space_group": "I4_1/acd", "property": "relaxed structure and ground state", "method": {"name": "B3LYP", "program": "dft", "in_general": "The crystal is relaxed with density functional theory in a plane-wave PAW code, using B3LYP, a hybrid functional that was fitted to molecules, with a fifth of exact exchange, with spin. DFT starts from a learned potential's guess (PET-MAD or PET-OMat) where that lies near the starting structure, and from the starting structure too where the guess goes far. A few collinear magnetic orders are tried wherever a moment survives, and the relaxation keeps the starting symmetry unless such an order lowers it. All this is at 0 K, for perfectly ordered crystals, without zero-point energy, spin–orbit coupling, a Hubbard U or long-range dispersion forces. Here r²SCAN relaxes each crystal first and searches its magnetic orders. B3LYP then relaxes it again on a coarser k-mesh, and its energy is corrected to the usual mesh by the change that r²SCAN shows between the two. In HSE06, where we tested it, that leaves an error of about 2 meV per atom in an insulator, and up to 20 in a metal. Where both functionals give a crystal no moments and a gap of over 0.15 eV, and r²SCAN shows that the coarser mesh displaces its structure, that is corrected in the same way.", "caveats": ["Spin–orbit coupling, which is left out, may narrow this gap. In our tests on 207 iodides, pooled over methods from PBE and r²SCAN to hybrids and G₀W₀, it took 0.2 eV off the gap in the median, and up to 0.5."]}, "values": {"volume_Å3_per_atom": 41.9, "density_g_per_cm3": 3.47, "formation_energy_eV_per_atom": -0.738, "band_gap_eV": 5.64, "least_direct_gap_eV": 5.64, "magnetic_order": "none"}, "structure": {"origin_choice": 2, "cell": {"a": 13.671, "c": 21.52}, "sites": [["Be", "32g", 0.0669, 0.1255, 0.3115], ["I", "16d", 0, 0.25, 0.0076], ["I", "16e", 0.153, 0, 0.25], ["I", "32g", 0.0578, 0.0499, 0.8751]], "relaxed_in": "B3LYP", "starting_structure": "a measured one from the Crystallography Open Database", "before_relaxation": {"space_group": "I4_1/acd", "origin_choice": 2, "cell": {"a": 12.19, "c": 21.325}, "sites": [["Be", "32g", 0.094, 0.127, 0.3118], ["I", "16d", 0, 0.25, 0.0073], ["I", "16e", 0.2057, 0, 0.25], ["I", "32g", 0.0277, 0.0202, 0.8757]]}}, "measured": ["Measured at an unlisted temperature: a = 12.190 Å and c = 21.325 Å (Zhurnal Neorganicheskoi Khimii 45, 1619, 2000; COD 1526855). The relaxed volume is 26.9% larger. In the measured cell, the relaxed fractional coordinates put the farthest atom 0.64 Å from its measured place."], "notes_on_the_results": {"notes": ["Relaxed BeI₂: space group I4_1/acd, 48 atoms in the primitive cell, 41.90 Å³ per atom, 3.47 g/cm³", "Neighbours: Be has 4 I at 2.42 to 2.47 Å [BeI₄ tetrahedron, angles 102 to 112°]. I1 has 2 Be at 2.44 Å (105° apart). I2 has 2 Be at 2.47 Å (123° apart). I3 has 2 Be at 2.42 and 2.45 Å (105° apart). The shortest Be–Be distance is 3.86 Å.", "Formation energy: −0.738 eV per atom, from hcp Be (space group P6_3/mmc) and solid I₂ (space group Cmce).", "Magnetism: no moments.", "r²SCAN had relaxed the crystal to 35.68 Å³ per atom.", "Band gap (B3LYP): 5.64 eV, direct, at Γ. Spin–orbit coupling, which is left out, may narrow this gap. In our tests on 207 iodides, pooled over methods from PBE and r²SCAN to hybrids and G₀W₀, it took 0.2 eV off the gap in the median, and up to 0.5. On this structure r²SCAN's gap is 4.70 eV, and direct."]}, "run_times": {"this_calculation": ["The learned potential PET-MAD, first guess at the structure, which DFT may not use (48 atoms): 15 s on 4 vCPUs (AMD EPYC).", "r²SCAN single point, 2 runs (48 atoms): 16 s (3×3×3 k-mesh) and 21 s (2×2×2 k-mesh, spin-polarised) on 16 vCPUs (AMD EPYC).", "r²SCAN single point (48 atoms, 4 k-points): 57 s on 4 vCPUs (Intel Xeon).", "r²SCAN relaxation, 3 runs (48 atoms): from 14 s (2×2×2 k-mesh, 2 steps) to 26 s (2×2×2 k-mesh, 5 steps) on 16 vCPUs (AMD EPYC), summing to 61 s.", "B3LYP relaxation, 2 runs (48 atoms, 4 k-points): 1.8 min (2 steps) and 2.2 min (6 steps) on 32 vCPUs.", "r²SCAN single point with band energies, 2 runs (48 atoms, 2×2×2 k-mesh): 19 s (bands at 3 k-points) and 62 s (bands at 25 k-points) on 16 vCPUs (AMD EPYC).", "B3LYP single point (48 atoms, 4 k-points): 41 s on 32 vCPUs (AMD EPYC).", "Together these used 3.4 vCPU-hours."]}}